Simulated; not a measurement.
{"formula": "YCo3B2", "space_group": "P6/mmm", "property": "magnetic ground state among collinear orders", "method": {"name": "r²SCAN", "program": "dft", "known_error": "On metals of V to Ni other than oxides and halides in our tests, it told rightly whether a magnet has a net moment or is an antiferromagnet in 82 of 96, made strong magnets' net moments 14% too large on average, and gave moments to 13 of 22 that have no magnetic order."}, "notes": ["The moments are spins alone, and a site's is that within a sphere whose radius is about 0.4 of its atom's shortest bond.", "r²SCAN puts the magnetic metals Cr, Fe and Co too low in energy beside many of their compounds, so one that has been made can seem unstable, most of all where that element is among its competing phases.", "r²SCAN can give a metal moments that are too large, or that the real one lacks, and can choose the wrong order."], "caution": "Some of these results are doubtful; see the notes after them.", "values": {"magnetic_order": "antiferromagnetic", "kind_of_order_is_decided_in_this_method": true, "net_moment_μB_per_formula_unit": 0.0, "site_moments_μB": {"Co": [0.62, -0.62, 0.58, -0.58]}, "list_of_orders": [{"order": "the ground state's order (spins opposed in 2/3 of the Co–Co pairs at 2.51 Å and 1/3 at 4.35 Å)", "energy_meV_per_magnetic_atom": -16.9}, {"order": "spins opposed in 2/3 of the Co–Co pairs at 2.51 Å and 2/3 at 4.35 Å", "energy_meV_per_magnetic_atom": -10.1}, {"order": "spins opposed in 1/3 of the Co–Co pairs at 2.51 Å and 2/3 at 4.35 Å (0.5 μB on Co)", "energy_meV_per_magnetic_atom": -7.7}, {"order": "parallel spins (0.4 μB on Co)", "energy_meV_per_magnetic_atom": 0}]}, "structure": {"cell": {"a": 5.032, "c": 2.942}, "sites": [["Y", "1a", 0, 0, 0], ["Co", "3g", 0.5, 0, 0.5], ["B", "2c", "1/3", "2/3", 0]], "relaxed_in": "r²SCAN", "starting_structure": "a measured one from the Crystallography Open Database"}, "measured": ["Measurements find no magnetic order, below 10 K, from the magnetic susceptibility (quoted by Burzo and Vlaic, Journal of Magnetism and Magnetic Materials, 2024)."], "ground_state": {"method": "r²SCAN", "program": "dft", "energy_above_hull_meV_per_atom": 34}, "notes_on_the_results": {"notes": ["By their coarse meshes of k-points, the list's energies can be several meV off.", "Spins are opposed in 2/3 of the Co–Co pairs at 2.52 Å and in none at 2.94 Å. The spins form (110) layers 1.3 Å apart, two up and two down.", "This is the lowest state found from nine collinear starts. The list's distances and energies, per Co, are from rougher runs with fewer k-points, on the structure relaxed from parallel spins. With the two compared states relaxed and with the full k-points, this state lies 16.4 meV per Co below parallel spins. The list leaves out the state without moments, which lies at +23."]}}